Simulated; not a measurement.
{"formula": "Na3LaU2S6", "space_group": "C2/m", "property": "magnetic ground state among collinear orders", "method": {"name": "r²SCAN", "program": "dft", "known_error": "On compounds of Ce, Yb and the actinides in our tests, it told rightly whether a magnet has a net moment or is an antiferromagnet in 29 of 41, and gave moments to 30 of 43 that have no magnetic order. Its competing phases and elements may have used any of our builds. Put on one zero, their energies agreed within 0.13 meV per atom in nine of ten, but about one magnetic run in fifty ended in another state."}, "notes": ["The moments are spins alone, and a site's is that within a sphere whose radius is about 0.4 of its atom's shortest bond.", "The values with spin–orbit coupling rest on a further run, with no atom moved and the spins started along c. All the others leave it out. A small change in an actinide's spin doesn't show that the coupling matters little.", "A partly filled 5f shell has several states in r²SCAN, and a calculation can end in one that is up to 0.1 eV per atom above the lowest, with another gap and another ranking of the magnetic orders.", "The moments on uranium are the spins alone, without the orbital moment, which opposes the spin and is usually as large or larger. The real moments on uranium, and their order, may be quite different, or they may vanish.", "r²SCAN puts the filled 5f levels of uranium too high and the empty ones too low, so the real gap may be much wider than r²SCAN's."], "caution": "Some of these results are doubtful; see the notes after them.", "structure": {"cell": {"a": 7.17, "b": 12.418, "c": 7.053, "beta": 109.91}, "sites": [["Na", "2a", 0, 0, 0], ["Na", "4g", 0, 0.3337, 0], ["La", "2d", 0, 0.5, 0.5], ["U", "4h", 0, 0.1667, 0.5], ["S", "4i", 0.2374, 0, 0.7349], ["S", "8j", 0.2519, 0.1702, 0.2652]], "relaxed_in": "r²SCAN", "starting_structure": "a calculated one from the Alexandria database"}, "values": {"magnetic_order": "ferromagnetic", "kind_of_order_is_decided_in_this_method": false, "net_moment_μB_per_formula_unit": 6.0, "magnetisation_T": 0.24, "site_moments_μB": {"La": 0.06, "U": 2.57}, "with_spin_orbit": {"sizes_of_spin_moments_μB": {"U": 2.41}, "net_spin_moment_μB_per_formula_unit": 5.78}, "without_it_on_the_same_k_points": {"sizes_of_spin_moments_μB": {"U": 2.57}, "net_spin_moment_μB_per_formula_unit": 6.0}, "list_of_orders": [{"order": "spins opposed in 2/3 of the U–U pairs at 4.14 Å and 1/4 at 7.05 Å", "energy_meV_per_magnetic_atom": -164}, {"order": "spins opposed in none of the U–U pairs at 4.14 Å and all at 7.05 Å", "energy_meV_per_magnetic_atom": -157}, {"order": "spins opposed in 2/3 of the U–U pairs at 4.14 Å and half at 7.05 Å", "energy_meV_per_magnetic_atom": -142}, {"order": "spins opposed in 1/3 of the U–U pairs at 4.14 Å and 3/4 at 7.05 Å", "energy_meV_per_magnetic_atom": -9.0}, {"order": "parallel spins", "energy_meV_per_magnetic_atom": 0}, {"order": "spins opposed in all of the U–U pairs at 4.14 Å and half at 7.05 Å", "energy_meV_per_magnetic_atom": 33}]}, "ground_state": {"method": "r²SCAN", "program": "dft", "energy_above_hull_meV_per_atom": 6}, "notes_on_the_results": {"notes": ["By their coarse meshes of k-points, the list's energies can be several meV off.", "The magnetic order is undecided, since the lowest states are too close to rank with confidence. One of them has opposed spins and no net moment, and the values are for another.", "This is the lowest state found from 13 collinear starts. The list's distances and energies, per U, are from rougher runs with fewer k-points, on the structure relaxed from parallel spins. With the two compared states relaxed and with the full k-points, the best other state lies 3.2 meV per U higher. The list leaves out further states, from −8.8 up.", "The rougher runs and the final ones disagree by far more than their k-points explain, so they probably reached different fillings of the orbitals. So the differences from parallel spins in the list aren't couplings of the spins, and the order is in doubt."]}}